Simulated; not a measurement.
{"formula": "GeVI4", "space_group": "C2/m", "property": "relaxed structure and formation energy", "method": {"name": "r²SCAN+U+rVV10 (U = 1 eV on V)", "program": "our DFT code", "known_error": "On oxides and halides with a U in our tests, it missed measured formation enthalpies by 0.03 eV per atom and volumes by 2% on average. Its competing phases and elements may have used any of our builds. Put on one zero, their energies agreed within 0.13 meV per atom in nine of ten, but about one magnetic run in fifty ended in another state."}, "notes": ["A learned potential took the relaxation's first steps, and DFT finished it. No distortion of lower symmetry was looked for, except any that an order of spins or orbitals brings, so the crystal may be unstable against one.", "The values with spin–orbit coupling rest on a further run, with no atom moved and the spins started along c. All the others leave it out. In our tests on six compounds, our DFT code and VASP differed by 0.01 eV per atom on average in the coupling's effect on the formation energy.", "The hull is built from a list of measured and predicted phases of these elements, in the same method. Most of those were relaxed by a learned potential and then loosely by DFT, which in a few left the potential's cell as it was.", "The energies of the metals with a U, and of O₂, F₂ and Cl₂, each have a shift that is fitted to measured formation enthalpies.", "A label such as I1 counts that element's sites, in the structure's order.", "Our list of phases has no other structure of this formula, so none was compared.", "In our tests on five chlorides and bromides, the gap in r²SCAN with a U was up to 1.5 eV too narrow.", "r²SCAN+U+rVV10 can choose the wrong magnetic order, or give one to a crystal that really has none."], "structure": {"cell": {"a": 15.409, "b": 4.157, "c": 7.236, "beta": 117.81}, "sites": [["Ge", "2a", 0, 0, 0], ["V", "2d", 0, 0.5, 0.5], ["I", "4i", 0.1209, 0, 0.7764], ["I", "4i", 0.3754, 0, 0.6974]], "relaxed_in": "r²SCAN+U+rVV10 (U = 1 eV on V)", "before_relaxation": {"source": "a calculated one from the Alexandria database", "space_group": "C2/m", "cell": {"a": 16.25, "b": 4.193, "c": 7.331, "beta": 115.2}, "sites": [["Ge", "2a", 0, 0, 0], ["V", "2d", 0, 0.5, 0.5], ["I", "4i", 0.1089, 0, 0.7548], ["I", "4i", 0.3856, 0, 0.7071]]}}, "values": {"formation_energy_eV_per_atom": -0.534, "energy_above_hull_meV_per_atom": 7, "band_gap_eV": 2.11, "gap_is_direct": true, "least_direct_gap_eV": 2.11, "density_g_per_cm3": 5.11, "volume_Å3_per_atom": 34.16, "magnetic_order": "ferromagnetic", "kind_of_order_is_decided_in_this_method": true, "net_moment_μB_per_formula_unit": 3.0, "formation_energy_with_spin_orbit_eV_per_atom": -0.517, "band_gap_with_spin_orbit_eV": 2.05, "dimensions_of_bonding": 2, "is_polar": false, "nearest_neighbours_Å": {"V–I": 2.88, "Ge–I": 2.98}, "neighbours": {"Ge": "6 I at 2.98 Å [GeI₆ octahedron]", "V": "6 I at 2.88 Å [VI₆ octahedron]", "I1": "2 V at 2.88 Å and 1 Ge at 2.98 Å", "I2": "1 V at 2.88 Å and 2 Ge at 2.98 Å"}, "lowest_mixture_of_other_formulas": [{"formula": "GeI2", "space_group": "R-3m", "share_of_atoms": 0.5, "formation_energy_eV_per_atom": -0.307, "structure_is_from": "the Materials Project"}, {"formula": "VI2", "space_group": "P-3m1", "share_of_atoms": 0.5, "formation_energy_eV_per_atom": -0.774, "structure_is_from": "the Materials Project"}], "energy_above_that_mixture_meV_per_atom": 7}, "notes_on_the_results": {"notes": ["Through its 6 I, Ge shares edges with 2 Ge and 4 V. Through its 6 I, V shares edges with 4 Ge and 2 V.", "The strongest bonds, judged by their lengths, form layers, and the shortest contact between those is I–I at 4.14 Å.", "The formation energy is relative to diamond Ge, V's fitted energy and solid I₂.", "Occupations of the d shells' natural orbitals, out of 1 for each spin, with U = 1 eV on V: V, majority 0.99 × 3, 0.20, 0.19 and minority 0.13 × 2, 0.03 × 3.", "The band gap is direct, at the zone-boundary point k = (1, 0, 0). Both edges of the gap belong to the majority spin. Here k is in the reciprocal axes of the conventional cell."]}, "run_times": {"relaxation_and_ground_state": ["The learned potential PET-OMat, first guess at the structure, which DFT may not use (6 atoms): 9 s on 4 vCPUs (Intel Xeon).", "Our DFT code, r²SCAN+U+rVV10 single point, 15 runs: from 7 s (12 atoms, 18 k-points, spin-polarised, light settings) to 20 s (12 atoms, 24 k-points, spin-polarised, light settings) on 4 vCPUs, summing to 3.3 min.", "Our DFT code, r²SCAN+U+rVV10 single point, 4 runs (spin-polarised, light settings): from 9 s (12 atoms, 40 k-points) to 14 s (12 atoms, 48 k-points) on 16 vCPUs (Intel Xeon), summing to 45 s.", "Our DFT code, r²SCAN+U+rVV10 relaxation, 6 runs (spin-polarised): from 7 s (6 atoms, 48 k-points, 2 steps) to 79 s (24 atoms, 60 k-points, 2 steps) on 16 vCPUs, summing to 2.5 min.", "Our DFT code, r²SCAN+U+rVV10 single point with band energies, 2 runs (6 atoms, 240 k-points, spin-polarised): 13 s (bands at 22 k-points) and 18 s (bands at 91 k-points) on 16 vCPUs (Intel Xeon).", "Our DFT code, r²SCAN+U+rVV10 single point with band energies (6 atoms, 36 k-points, bands at 12 k-points, spin-polarised): 7 s on 4 vCPUs (AMD EPYC).", "Our DFT code, r²SCAN+U+rVV10+SOC single point with band energies (6 atoms, 36 k-points, bands at 12 k-points): 13 s on 16 vCPUs (Intel Xeon).", "Together these used 77 vCPU-minutes."]}}